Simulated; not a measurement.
{"formula": "NaSn2MoF8", "space_group": "P-1", "property": "magnetic ground state among collinear orders", "method": {"name": "r²SCAN+U (U = 2.7 eV on Mo)", "program": "dft", "known_error": "On oxides and halides with a U in our tests, it told rightly whether a magnet has a net moment or is an antiferromagnet in 158 of 184, missed measured ordered moments by 0.3 μB on average, and gave an order to 10 of 11 that really have none. Its competing phases and elements may have used any of our builds. Put on one zero, their energies agreed within 0.13 meV per atom in nine of ten, but about one magnetic run in fifty ended in another state."}, "notes": ["The moments are spins alone, and a site's is that within a sphere whose radius is about 0.4 of its atom's shortest bond. That holds only a third to three quarters of a 4d or 5d ion's spin.", "A label such as F2 counts that element's sites, in the structure's order.", "The values with spin–orbit coupling rest on a further run, with no atom moved and the spins started along c. All the others leave it out.", "The gap in r²SCAN+U may be too narrow, but a U on Mo or W can also open a gap in a crystal that is really a metal."], "caution": "Some of these results are doubtful; see the notes after them.", "structure": {"cell": {"a": 5.556, "b": 5.395, "c": 7.889, "alpha": 68.1, "beta": 65.15, "gamma": 76.93}, "sites": [["Na", "1a", 0, 0, 0], ["Sn", "2i", 0.4298, 0.4737, 0.7996], ["Mo", "1b", 0, 0, 0.5], ["F", "2i", 0.3564, 0.1886, 0.3483], ["F", "2i", 0.0812, -0.1348, 0.752], ["F", "2i", 0.2281, 0.6612, 0.4381], ["F", "2i", 0.2986, 0.6651, 0.0489]], "relaxed_in": "r²SCAN+U (U = 2.7 eV on Mo)", "starting_structure": "a calculated one from the Alexandria database"}, "values": {"magnetic_order": "ferromagnetic", "kind_of_order_is_decided_in_this_method": false, "net_moment_μB_per_formula_unit": 3.0, "magnetisation_T": 0.18, "site_moments_μB": {"Mo": 1.75, "F2": 0.03}, "with_spin_orbit": {"sizes_of_spin_moments_μB": {"Mo": 1.74}, "net_spin_moment_μB_per_formula_unit": 3.0}, "without_it_on_the_same_k_points": {"sizes_of_spin_moments_μB": {"Mo": 1.75}, "net_spin_moment_μB_per_formula_unit": 3.0}, "list_of_orders": [{"order": "parallel spins", "energy_meV_per_magnetic_atom": 0}, {"order": "spins opposed in none of the Mo–Mo pairs at 5.40 Å, none at 5.56 Å and all at 7.50 Å", "energy_meV_per_magnetic_atom": 0.0}, {"order": "spins opposed in all of the Mo–Mo pairs at 5.40 Å, none at 5.56 Å and all at 7.50 Å", "energy_meV_per_magnetic_atom": 0.1}, {"order": "spins opposed in all of the Mo–Mo pairs at 5.40 Å, none at 5.56 Å and none at 7.50 Å", "energy_meV_per_magnetic_atom": 0.1}]}, "ground_state": {"method": "r²SCAN+U", "program": "dft", "energy_above_hull_meV_per_atom": 42}, "notes_on_the_results": {"notes": ["By their coarse meshes of k-points, the list's energies can be several meV off.", "The lowest orders that were compared lie within 1 meV per magnetic atom of each other, so in this method the crystal would order only below about 10 K, if at all, unless other pairs of spins couple more strongly.", "The crystal's relaxation moved far from the starting structure.", "The magnetic order is undecided, since the lowest states are too close to rank with confidence. One of them has opposed spins and no net moment, and the values are for another.", "This is the lowest state found from 13 collinear starts. The list's distances and energies, per Mo, are from rougher runs with fewer k-points, on the structure relaxed from parallel spins. With the full k-points, and relaxed only where that promised a gain, the best other state lies within 0.1 meV per Mo of it. The gap depends on the order: in r²SCAN+U and on the same k-points, another state, with opposed spins and no net moment, has a gap that is 0.12 eV wider. In the rougher runs, an opposed order at +0.1 meV per Mo has a gap in r²SCAN+U that is 0.23 eV wider than parallel spins'. The list leaves out further states, from +0.1 up."]}}